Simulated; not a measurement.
{"formula": "MgCd3S4", "space_group": "P-43m", "property": "Pockels effect", "method": {"name": "r²SCAN perturbation theory for χ⁽²⁾, the Raman tensors and the Born charges, and r²SCAN+rVV10 finite displacements for the vibrations at Γ, in a clamped cell at 0 K and at low optical frequency", "program": "The DFT code, with our own scripts for combining those by Veithen, Gonze and Ghosez's formula", "known_error": "In our tests on ten bulk crystals with gaps over 1.5 eV in r²SCAN, a main entry was typically 16% from the measured one and 0.6 to 1.3 times it, but three or four times off against films of AlN and GaN, and other entries were rougher."}, "notes": ["r is in Voigt's notation, with x, y and z along a, b and c. Symmetry gives the entries that aren't listed, and all change sign in the inverted crystal.", "Each largest value is over all polarisations of the light and directions of the field. The field's sense, which isn't given, is the one that makes r positive, and its parts' signs follow that.", "A field E changes the refractive index n by −n³rE/2.", "A direction in square brackets is a lattice vector's.", "The remaining notes are on the crystal's structure and ground state.", "The gap in r²SCAN+rVV10 is typically 20 to 30% too narrow, by our tests."], "structure": {"cell": {"a": 5.798}, "sites": [["Mg", "1a", 0, 0, 0], ["Cd", "3c", 0, 0.5, 0.5], ["S", "4e", 0.2435, 0.2435, 0.2435]], "relaxed_in": "r²SCAN+rVV10", "starting_structure": "a calculated one from the Alexandria database"}, "values": {"largest_r_pm_per_V": 2.78, "largest_n3r_pm_per_V": 30.5, "largest_n3r_over_the_permittivity_along_the_field_pm_per_V": 3.78, "of_the_largest_r": {"light_polarised": "along [111]", "field": "along [111]", "electrons_part_pm_per_V": 1.77, "ions_part_pm_per_V": 1.01, "clamped_permittivity_along_the_field": 8.09, "vibrations_that_give_most": [{"frequency_cm-1": 190, "part_pm_per_V": 0.4, "kinetic_energy": "51% on Cd, 30% on S and 19% on Mg"}, {"frequency_cm-1": 74, "part_pm_per_V": 0.37, "kinetic_energy": "65% on Cd, 21% on S and 14% on Mg"}, {"frequency_cm-1": 251, "part_pm_per_V": 0.14, "kinetic_energy": "80% on S and 16% on Cd"}]}, "r_pm_per_V": {"r41": -2.4}, "electrons_parts_pm_per_V": {"r41": -1.53}, "ions_parts_pm_per_V": {"r41": -0.87}, "refractive_index": 2.224}, "ground_state": {"method": "r²SCAN+rVV10", "program": "dft", "energy_above_hull_meV_per_atom": 17, "magnetic_order": "none"}, "notes_on_the_results": {"notes": ["The electrons' response keeps r²SCAN's own gap, which is about 2.2 eV on its k-mesh, though a mesh can miss the band edges. The cell is clamped, as above its acoustic resonances, so the part that a piezoelectric strain adds is left out.", "The product n³r is largest for about the same light and field as r.", "The ratio of n³r to the clamped permittivity along the field is largest for about the same light and field as r."]}, "run_times": {"this_property": ["r²SCAN DFPT Raman tensors and χ⁽²⁾ with their ground state (8 atoms, 4×4×4 k-mesh, 6×6×6 k-mesh for the density and further k-points of its own for the field's response): 51 s on 16 vCPUs (AMD EPYC).", "r²SCAN+rVV10 finite-difference Γ-point phonons with their ground state (8 atoms, 5×5×5 k-mesh): 23 s on 16 vCPUs (AMD EPYC).", "r²SCAN DFPT permittivity and Born charges with their ground state (8 atoms, 5×5×5 k-mesh, 5×5×5 k-mesh for the density and further k-points of its own for the field's response): 27 s on 4 vCPUs (AMD EPYC).", "Together these used 22 vCPU-minutes."]}}